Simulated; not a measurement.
{"formula": "Zr8Rh", "space_group": "I4/mmm", "property": "plasma frequency and Fermi velocity", "method": {"name": "r²SCAN", "program": "The DFT code and BoltzTraP2 26.3.1", "known_error": "In our tests on 28 metals, its plasma frequencies missed the measured ones by 13% in the median and were mostly too high, most of all in the magnets Fe and FeSn, at 1.7 and 2.6 times the measured."}, "notes": ["BoltzTraP2 interpolated the bands from 5119 irreducible k-points. The sums over the Fermi surface are at 300 K, without spin–orbit coupling. The plasma frequency is Drude's, unscreened. All electrons are taken to have one mean free path λ, which isn't calculated. Correlations that make electrons heavier are left out."], "structure": {"cell": {"a": 10.842, "c": 3.31}, "sites": [["Zr", "8h", 0.3444, 0.3444, 0], ["Zr", "8i", 0.333, 0, 0], ["Rh", "2a", 0, 0, 0]], "relaxed_in": "r²SCAN", "starting_structure": "a calculated one from the Alexandria database"}, "values": {"plasma_frequency_eV": 4.15, "rms_fermi_velocity_1e5_m_per_s": 3.22, "resistivity_times_mean_free_path_1e-16_ohm_m2": 9.84, "lowest_plasma_frequency_eV": 3.09, "highest_plasma_frequency_eV": 5.7, "resistivity_times_mean_free_path_along_best_axis_1e-16_ohm_m2": 5.41, "resistivity_times_mean_free_path_along_worst_axis_1e-16_ohm_m2": 16.7}, "ground_state": {"method": "r²SCAN", "program": "dft", "energy_above_hull_meV_per_atom": 101, "magnetic_order": "none"}, "notes_on_the_results": {"notes": ["The plasma frequency is 3.09 eV in the ab plane and 5.70 along c, with a root mean square of 4.15. On their own k-mesh, these sums have 1.37 states per eV and atom at the Fermi level.", "The resistivity times λ is 16.7 × 10⁻¹⁶ Ω m² in the ab plane and 5.41 along c, with a harmonic mean of 9.84."]}, "run_times": {"this_property": ["r²SCAN single point with band energies (9 atoms, 375 k-points, bands at 48 k-points): 19 s on 4 vCPUs (AMD EPYC).", "r²SCAN single point with band energies, 14 runs (9 atoms, 375 k-points): from 9 s (bands at 126 k-points) to 43 s (bands at 1,280 k-points) on 16 vCPUs (AMD EPYC), summing to 5.0 min.", "BoltzTraP2, band interpolation and Boltzmann transport, 5 runs (9 atoms, 10 bands): from 5 s (48 irreducible k-points) to 38 s (1,851 irreducible k-points) on 4 vCPUs (AMD EPYC), summing to 66 s.", "BoltzTraP2, band interpolation and Boltzmann transport (9 atoms, 10 bands, 5,119 irreducible k-points): 1.9 min on 32 vCPUs (AMD EPYC).", "Together these used 2.4 vCPU-hours."]}}